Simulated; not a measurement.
{"formula": "MgRh2PdB", "space_group": "P4/mmm", "property": "electric field gradients and quadrupole couplings", "method": {"name": "r²SCAN", "program": "our DFT code", "known_error": "In our tests on 74 crystals, none a known magnet or with a U, 83 quadrupole couplings lay typically 10% from the measured ones, but small ones can be far off, and in four salts with nearly degenerate d orbitals Fe's Mössbauer splittings were mostly 1.6 to 3 times too large."}, "notes": ["The gradients are for atoms at rest. Vzz is the tensor's principal value of largest size. A coupling is the size of eQVzz/h, for the isotope's tabulated quadrupole moment Q (Stone, IAEA, INDC(NDS)-0833, 2021).", "The gradient at Pd is what is left of large parts that cancel. In our repeats of gradients over 0.3 × 10²¹ V/m² that passed our other checks, our DFT code's and VASP's sizes differed by over a quarter at 3 of 36 sites of Pd and 12 of 55 of Pt.", "The gradients are those of the magnetic state, whose order, uneven filling of the orbitals or slight distortion can give a site a gradient or an asymmetry that the structure's symmetry forbids. Where it makes a site's atoms differ, the largest is given. An NQR line leaves out the hyperfine field of that order, which would split it."], "caution": "Some of these results are doubtful; see the notes after them.", "values": {"sites": {"Mg": {"Vzz_1e21_V_per_m2": -0.34, "asymmetry": 0.0, "isotope": "25Mg", "quadrupole_coupling_size_MHz": 1.65, "highest_NQR_line_MHz": 0.495}, "Rh": {"Vzz_1e21_V_per_m2": -5.18, "asymmetry": 0.9}, "Pd": {"Vzz_1e21_V_per_m2": -4.59, "asymmetry": 0.0, "isotope": "105Pd", "quadrupole_coupling_size_MHz": 73.2, "highest_NQR_line_MHz": 22.0}, "B": {"Vzz_1e21_V_per_m2": 0.39, "asymmetry": 0.0, "Vzz_axis": "along c (towards a neighbouring Pd)", "isotope": "11B", "quadrupole_coupling_size_MHz": 0.38, "highest_NQR_line_MHz": 0.19}}}, "structure": {"cell": {"a": 4.085, "c": 4.124}, "sites": [["Mg", "1a", 0, 0, 0], ["Rh", "2e", 0, 0.5, 0.5], ["Pd", "1c", 0.5, 0.5, 0], ["B", "1d", 0.5, 0.5, 0.5]], "relaxed_in": "r²SCAN", "starting_structure": "a calculated one from the Alexandria database"}, "ground_state": {"method": "r²SCAN", "program": "our DFT code", "energy_above_hull_meV_per_atom": 90, "magnetic_order": "ferromagnetic", "kind_of_order_is_decided_in_this_method": false}, "notes_on_the_results": {"notes": ["By Löwdin's projections, B's p orbital along the axis of Vzz holds 0.88 electrons, and the two across it 0.88 each on average. These counts move charge from anions to cations, so they compare only between sites with like neighbours, and to about 0.03 electron. In our tests an imbalance of under 0.2 electron followed the gradient poorly.", "At Mg, Rh and Pd, a coarser mesh of k-points may change the gradient by up to a quarter, or by 0.04 × 10²¹ V/m² where it is small.", "Where the asymmetry is near 1, Vzz's sign and axis say little.", "The remaining notes are on the crystal's structure and ground state.", "The magnetic order is undecided, since the lowest states are too close to rank with confidence. DFT often gives a metal weak moments that the real one lacks, so this one's may not be real."]}, "run_times": {"this_property": ["Our DFT code, r²SCAN single point with electric field gradients (5 atoms, 5,488 k-points, spin-polarised): 40 s on 16 vCPUs (Intel Xeon).", "Our DFT code, r²SCAN single point with electric field gradients (5 atoms, 2,662 k-points, spin-polarised): 78 s on 4 vCPUs (Intel Xeon).", "Our DFT code, r²SCAN single point (5 atoms, 1,296 k-points, spin-polarised): 38 s on 4 vCPUs (AMD EPYC).", "Together these used 18 vCPU-minutes."]}}